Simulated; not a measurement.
{"formula": "ErPS", "space_group": "Pnma", "property": "orbital make-up of the electronic states", "method": {"name": "r²SCAN, with Löwdin's projections of the states", "program": "our DFT code", "known_error": "In our tests on 61 crystals, our DFT code and VASP agreed within 0.05 eV on a centre and 1 point on a share nine times in ten, but another choice of orbitals often changes a share by 10 to 60% of itself, and typically moves a centre by 0.1 eV, or by 0.3 for an early metal's d and 0.7 for a metal's p."}, "notes": ["Our DFT code projects the states on free atoms' orbitals, made orthogonal by Löwdin's method, and our own script averages over energy, so counts and shares are approximate.", "A shell's centre is the mean energy of the middle 80% of its filled states, over all its element's atoms, and its marks are the means around their 10% and 90% points. Its count includes its share of the bonds, so a formally empty shell has one too.", "Energies are from the valence-band top, and states are counted down to −17 eV. A shell may have gaps between its marks, so its centre is a mean and needn't be a level. Weight in a distant band can pull a mark far out, and the centre too.", "The shares of the highest filled and the lowest empty state are means over any states that are degenerate with them. Those within 0.3 eV can differ, since a flatter band nearby can outweigh that state.", "The rest of the states lies in shells that aren't named, such as most elements' outer s, or in no orbital, as between the atoms. Most metals' empty p shells aren't projected on, so their neighbours' counts and shares take in part of that weight.", "The d shell of Er is wide enough to take in part of the neighbours' states, so its weight in the filled states can be too high.", "The remaining notes are on the crystal's structure and ground state.", "Er is calculated as trivalent, with its 4f electrons held in the core, so their moment and levels are left out. Its PAW file is pslibrary's, regenerated with an added f projector that was set by agreement with VASP."], "caution": "The crystal's structure or ground state is in some doubt; see the notes after the results.", "structure": {"cell": {"a": 5.305, "b": 5.275, "c": 16.562}, "sites": [["Er", "4c", 0.0124, 0.25, 0.1464], ["Er", "4c", 0.4853, 0.25, 0.8618], ["P", "8d", 0.208, 0.5364, 0.9974], ["S", "4c", 0.009, 0.25, 0.3156], ["S", "4c", 0.4867, 0.25, 0.6889]], "relaxed_in": "r²SCAN", "starting_structure": "a calculated one from the Materials Project"}, "values": {"filled_shells": {"Er 5d": {"electrons_per_atom": 2.0, "centre_eV": null, "lower_mark_eV": null, "upper_mark_eV": -1.0}, "P 3p": {"electrons_per_atom": 3.5, "centre_eV": null, "lower_mark_eV": null, "upper_mark_eV": -0.9}, "S 3p": {"electrons_per_atom": 4.7, "centre_eV": -2.98, "lower_mark_eV": -4.8, "upper_mark_eV": -1.4}}, "shares_within_0.3_eV_of_the_valence_band_top_percent": {"P 3p": 51, "Er 5d": 31, "S 3p": 15, "the rest": 4}, "shares_within_0.3_eV_of_the_conduction_band_bottom_percent": {"P 3p": 59, "Er 5d": 17, "S 3p": 4, "the rest": 20}, "shares_of_the_highest_filled_state_percent": {"P 3p": 71, "Er 5d": 14, "S 3p": 4, "the rest": 11}, "shares_of_the_lowest_empty_state_percent": {"P 3p": 59, "Er 5d": 16, "S 3p": 4, "the rest": 21}}, "ground_state": {"method": "r²SCAN", "program": "our DFT code", "energy_above_hull_meV_per_atom": 0, "magnetic_order_without_4f_moments": "none"}, "notes_on_the_results": {"notes": ["Part of Er 5d lies far down, among the s bands, which pull its lower mark down to −12.1 eV, and can pull its centre too, which comes out at −4.07 eV, so neither is given as a value.", "Part of P 3p lies far down, among the s bands, which pull its lower mark down to −8.7 eV, and can pull its centre too, which comes out at −3.60 eV, so neither is given as a value.", "The remaining notes are on the crystal's structure and ground state.", "Learned potentials relaxed some other structures of this formula and put them higher, and DFT didn't calculate them, so one may still be lower.", "In r²SCAN, a gap as narrow as this crystal's is often half the real one, or less."]}, "run_times": {"this_property": ["Our DFT code, r²SCAN single point with density of states (24 atoms, 108 k-points, 484-point k-mesh for the density of states): 62 s on 16 vCPUs (AMD EPYC)."]}}